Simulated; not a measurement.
{"step": "CCHCHC* → 2 CHC*", "face": "IrAl(110)", "about": "Part of a network of reactions for the thermal atomic layer deposition of IrAl on itself. The slab was cut from the crystal at rev-vdW-DF2's lattice (a = 3.006 Å), and is 6.5 Å thick, with its lowest 50% of atoms held and Al and Ir outermost. In rev-vdW-DF2 it had the lowest surface energy, by only 1 to 3%, of 8 endings of 5 low-index faces that aren't polar, each in its smallest cell, at chemical potentials midway between those of the film's equilibria with its two neighbouring solids. In rev-vdW-DF2's tests of this slab with Cl, CO and an adatom, a finer k-mesh than the energies' moved an energy of adsorption by up to 0.04 eV (2.2%), a wider cell (where the site was the same) by 0.02 eV (1.0%), and more held layers by 0.08 eV (4.1%), where the percentages are of those energies' mean size.", "method": "Plane-wave PAW DFT in our DFT code. rev-vdW-DF2 made the structures and vibrations, from starts that learned potentials proposed, and r²SCAN+rVV10, optB88-vdW and RPBE are single points on those structures. optB88-vdW is close kin to rev-vdW-DF2, so their agreement shows little, and RPBE has no dispersion, so it binds large fragments too weakly. A star marks what is adsorbed. Each fragment is alone in its cell on a clean face, where a film that grows is crowded and rough. Energies are electronic, with no zero-point energy unless they say so. The slab is Al32Ir32, with its lowest 32 atoms held, in a cell of 1.02 nm² by 22.5 Å, with a dipole correction. Its k-mesh is 2×2 shifted for structures and 3×3 for energies, which are extrapolated from a Gaussian smearing of 0.2 eV. Each energy had a search for lower electronic states. rev-vdW-DF2's also tested for a magnet, and the other methods have spin only where it found one. Wavenumbers are with the slab held still, so by the reduced mass the stretch of a bond to one of its atoms is too low, by up to about half where that atom is much the lighter. Reactants and products are each at their lowest found, and apart, from runs that aren't among those timed here. Atoms count as bonded within 1.22 times the sum of their covalent radii plus 0.1 Å, and hollows of different stacking aren't told apart.", "search": "The learned potential PET-MAD began 18 scans and 40 guesses with the bonds half made, and refined the lowest, which it also tried at 24 other places. Another learned potential climbed from 32 copies of the lowest tops. DFT tried 4 of the lowest paths, and a lower one may exist. Moves between sites and conformers are taken to be faster than the step. One calculator jumped between all these structures, which is the likely cause of any warning on its trajectory's energy.", "known_errors": ["Against 15 barriers of small molecules on Ru, Rh, Ir and NiAl, derived from measurements (three are those of functionals that match molecular beams, one of them RPBE), the mean absolute error was 0.41 eV (46% of the mean size) in rev-vdW-DF2, 0.50 (55%) in r²SCAN+rVV10, 0.35 (39%) in optB88-vdW and 0.16 (18%) in RPBE. On average rev-vdW-DF2 put the 7 from the gas 0.56 eV (77%) too low, the 5 splittings on the surface 0.29 eV (31%) too low and the 3 recombinations 0.28 eV (22%) too high. In rev-vdW-DF2, 29 differences between them of over 0.2 eV (0.87 on average) were 58% off, and 86% had the right sign. So rev-vdW-DF2 missed our pass mark (0.2 eV and 25%, with differences under 50% off and 85% right in sign). RPBE met it. Trends between faces are barely tested. No measured case had a halogen, a precursor or a large ligand, or was on Mo or a silicide.", "A random 162 steps were searched again on PET-MAD alone, about three times as hard and from another seed. In rev-vdW-DF2 its top was over 0.1 eV lower (about 14% of a typical barrier) in 24, and that much higher in 11. Only 10 of the lower ones were converged saddles that lead to the products, and those were at most 0.5 eV lower.", "As a test of the program alone, VASP made r²SCAN+rVV10 single points on the same structures for 1099 steps of smaller fragments without spin. Its barriers differed from our DFT code's by a mean 0.004 eV (0.6% of their mean size), and by at most 0.03."], "outcome": "The top is a saddle that was converged on DFT's forces, with a negative curvature along its mode. DFT relaxations from its two sides gave the structures before and after it. Those could stop at 0.05 eV/Å, so either may be a shelf and no true minimum.", "top_above_the_reactants_eV": {"rev-vdW-DF2": 1.85, "r²SCAN+rVV10": 1.82, "optB88-vdW": 1.77, "RPBE": 1.9, "range": "0.13 eV, 7% of their mean size (0.08 eV without RPBE)"}, "reaction_energy_eV": {"rev-vdW-DF2": 0.66, "r²SCAN+rVV10": 0.38, "optB88-vdW": 0.69, "RPBE": 0.73, "range": "0.35 eV, 57% of their mean size (0.31 eV without RPBE)", "signs": "agree"}, "rates": {"about": "By transition-state theory, at kT/h over the highest in free energy of the top and the two sides, with no tunnelling, diffusion or count of equivalent paths. Where two fragments meet, a constant is per site, and is to be multiplied by both coverages. The adsorbate's atoms vibrate harmonically on a rigid slab, with imaginary modes and those under 50 cm⁻¹ raised to that, which understates the entropy of what is loosely bound.", "°C": [200, 300, 400], "forward": {"rev-vdW-DF2_zero_point_change_to_the_top_eV": -0.12, "rev-vdW-DF2_prefactor_over_the_top_at_300_°C_per_s": "1.8e+13", "log10_rate_constant_per_s": {"rev-vdW-DF2": [-5.3, -1.9, 0.4], "r²SCAN+rVV10": [-5.0, -1.7, 0.6], "optB88-vdW": [-4.4, -1.2, 1.0], "RPBE": [-5.9, -2.4, 0.0], "range": [1.5, 1.2, 1.0], "range_without_RPBE": [0.9, 0.7, 0.6]}}, "backward": {"rev-vdW-DF2_zero_point_change_to_the_top_eV": -0.02, "rev-vdW-DF2_prefactor_over_the_top_at_300_°C_per_s": "1.0e+13", "log10_rate_constant_per_s": {"rev-vdW-DF2": [0.5, 2.8, 4.3], "r²SCAN+rVV10": [-2.2, 0.5, 2.4], "optB88-vdW": [1.7, 3.7, 5.1], "RPBE": [0.7, 2.9, 4.5], "range": [3.9, 3.2, 2.7], "range_without_RPBE": [3.9, 3.2, 2.7]}}}, "in_rev-vdW-DF2": {"apart": {"CCHCHC*": "C to 1 Al and 2 Ir (×2)", "CHC*": "C to 2 Al and 1 Ir (×2)"}, "along_the_path": {"before": {"eV_against_the_top_on_the_structures_mesh": -0.85, "parting_C2–C4_Å": 1.5, "bonded": "C to 1 Al and 2 Ir; C to 1 Ir; C to 1 Al; C to 1 Al and 1 Ir"}, "top": {"eV_against_the_top_on_the_structures_mesh": 0.0, "parting_C2–C4_Å": 2.2, "bonded": "C to 1 Al and 2 Ir; C to 1 Ir; C to 1 Al; C to 1 Al and 1 Ir"}, "after": {"eV_against_the_top_on_the_structures_mesh": -0.86, "parting_C2–C4_Å": 3.67, "bonded": "C to 1 Al and 2 Ir (×2); C to 1 Al and 1 Ir (×2)"}}, "at_the_top": {"bonds_to_the_slab_Å": {"C1–Al(s)": [1.96], "C1–Ir(s)": [2.08, 2.25], "C2–Ir(s)": [2.15], "C4–Al(s)": [2.29], "C6–Ir(s)": [1.92], "C6–Al(s)": [2.23]}, "own_bonds_Å": {"C1–C2": 1.34, "C2–H3": 1.09, "C4–H5": 1.08, "C4–C6": 1.28}, "bader_charge_e": -1.53, "bader_charges_e": {"C1": -0.76, "C2": -0.19, "H3": 0.11, "C4": -0.35, "H5": 0.13, "C6": -0.47}, "work_function_eV": {"clean": 5.22, "with_it": 4.67}, "d_band_centre_of_the_bonded_atoms_when_clean_eV": -1.69, "largest_move_of_a_slab_atom_Å": 0.3, "wavenumbers_cm-1": "363i 187 227 303 337 397 442 452 483 511 600 720 786 889 1386 1665 3139 3204", "structure_Å": "C1 0.00 0.00 1.09; C2 -0.42 -1.06 1.80; H3 -0.24 -1.51 2.77; C4 -2.58 -1.13 2.17; H5 -2.65 -1.77 3.04; C6 -3.26 -0.30 1.46; Al(s) -1.23 0.90 -0.14; Ir(s) 1.57 0.55 -0.16; Ir(s) -0.09 -1.86 -0.17; Al(s) -2.77 -1.92 0.02; Ir(s) -3.79 0.64 -0.13"}}, "run_times": ["a search for a fragment's poses with the learned potential PET-MAD (70 atoms): 245 s on 16 vCPUs (AMD EPYC).", "a search for a step's saddles with the learned potential PET-MAD (70 atoms): 749 s on 16 vCPUs (Intel Xeon).", "rev-vdW-DF2 search for a saddle and its ends in our DFT code, with the learned potential PET-MAD choosing the steps, 2 runs (70 atoms): 269 to 535 s each on 16 vCPUs (AMD EPYC).", "rev-vdW-DF2 relaxation of a slab in our DFT code (64 atoms): 18 s on 16 vCPUs (AMD EPYC).", "rev-vdW-DF2 single point on a slab in our DFT code, with a search for lower electronic states, 3 runs (64 to 70 atoms): 18 to 230 s each on 16 vCPUs (AMD EPYC, Intel Xeon).", "r²SCAN+rVV10 single point on a slab in our DFT code, with a search for lower electronic states, 2 runs (64 to 70 atoms): 67 to 79 s each on 16 vCPUs (AMD EPYC).", "optB88-vdW single point on a slab in our DFT code, with a search for lower electronic states, 2 runs (64 to 70 atoms): 24 to 32 s each on 16 vCPUs (AMD EPYC).", "RPBE single point on a slab in our DFT code, with a search for lower electronic states, 2 runs (64 to 70 atoms): 18 to 27 s each on 16 vCPUs (AMD EPYC).", "searches for saddles and their ends with a learned potential, and not DFT (70 atoms): 16 s on one shared H100.", "rev-vdW-DF2 force constants of an adsorbate by finite differences in our DFT code (70 atoms): 463 s on 16 vCPUs (Intel Xeon)."]}